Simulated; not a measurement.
{"fragment": "AlClF", "formula": "AlClF", "face": "NiAl(100)", "about": "Part of a network of reactions for the thermal atomic layer deposition of NiAl on itself. The slab was cut from the crystal at rev-vdW-DF2's lattice (a = 2.881 Å), and is 8.6 Å thick, with its lowest 57% of atoms held and Al outermost. In rev-vdW-DF2 its surface energy is 26% above that of the lowest face that was tried, (110), at chemical potentials midway between those of the film's equilibria with its two neighbouring solids. In rev-vdW-DF2's tests of this slab with Cl, CO and an adatom, a finer k-mesh than the energies' moved an energy of adsorption by up to 0.02 eV (1.4%), a wider cell (where the site was the same) by 0.007 eV (0.4%), and more held layers by 0.03 eV (1.9%), where the percentages are of those energies' mean size.", "method": "Plane-wave PAW DFT. rev-vdW-DF2 made the structures and vibrations, from starts that learned potentials proposed, and r²SCAN+rVV10, optB88-vdW and RPBE are single points on those structures. optB88-vdW is close kin to rev-vdW-DF2, so their agreement shows little, and RPBE has no dispersion, so it binds large fragments too weakly. A star marks what is adsorbed. Each fragment is alone in its cell on a clean face, where a film that grows is crowded and rough. Energies are electronic, with no zero-point energy unless they say so. The slab is Al48Ni36, with its lowest 48 atoms held, in a cell of 1.00 nm² by 25 Å, with a dipole correction. Its k-mesh is 2×2 shifted for structures and 3×3 shifted for energies, which are extrapolated from a Gaussian smearing of 0.2 eV. Each energy had a search for lower electronic states. rev-vdW-DF2's also tested for a magnet, and the other methods have spin only where it found one. Free molecules and solids were relaxed in rev-vdW-DF2 too, in cells and meshes of their own, and each method has one cutoff for them and the slab. Atoms count as bonded within 1.22 times the sum of their covalent radii plus 0.1 Å, and hollows of different stacking aren't told apart. Wavenumbers are with the slab held still, so by the reduced mass the stretch of a bond to one of its atoms is too low, by up to about half where that atom is much the lighter.", "search": "The learned potential PET-MAD relaxed 112 starts, which were made by docking it at random sites. It then tried 64 changes to the lowest. Another learned potential relaxed 144 more starts. DFT relaxed 5 of the proposed structures.", "known_errors": ["Against 9 binding energies of H, O and small molecules on Ru, Rh and Ir, derived from measurements, the mean absolute error was 0.33 eV (29% of the mean size) in rev-vdW-DF2, 0.49 (43%) in r²SCAN+rVV10, 0.33 (29%) in optB88-vdW and 0.29 (25%) in RPBE. In rev-vdW-DF2, all of them were too strong. RPBE's error is mostly that of NH₃ and two alkanes, which it binds too weakly or not at all. In rev-vdW-DF2, 7 differences between them of over 0.2 eV (0.61 on average) were 25% off, and 100% had the right sign. So rev-vdW-DF2 missed our pass mark (0.2 eV and 25%, with differences under 50% off and 85% right in sign). Trends between faces are barely tested. No measured case had a halogen, a precursor or a large ligand, or was on Mo or a compound.", "In all 26 whole reactions that were checked against tabulated enthalpies (of metal halides, carbonyls and RuO₄), all four methods put the way from the gaseous precursor to the film too far uphill, by a mean 1.6 to 1.9 eV a molecule (47% to 57% of the mean size). Their spread doesn't show this error, and how it's shared among the steps is unknown.", "A random 75 early fragments were searched again, about three times as hard and from another seed. In rev-vdW-DF2 that found a state over 0.1 eV lower (3% of a mean formation energy) in 6 of them, by at most 0.8 eV. The larger ones among them had had about 50 to 65 starts on PET-MAD, where later ones have 112."], "first_starts_that_became_something_else_on_PET-MAD": {"AlF* + Cl*": 5, "AlCl* + F*": 2}, "formation_energy_eV": {"reaction": "Al(solid) + HCl(g) + HF(g) → AlClF* + H2(g)", "rev-vdW-DF2": -3.97, "r²SCAN+rVV10": -4.2, "optB88-vdW": -4.25, "RPBE": -3.49, "range": "0.76 eV, 19% of their mean size (0.28 eV without RPBE)", "signs": "agree"}, "in_rev-vdW-DF2": {"bonded": "Al to 4 Al; F to 1 Al", "bonds_to_the_slab_Å": {"Al1–Al(s)": [2.69, 2.78, 2.78, 2.96], "F3–Al(s)": [1.83]}, "own_bonds_Å": {"Al1–Cl2": 2.12, "Al1–F3": 1.88}, "bader_charge_e": -0.73, "bader_charges_e": {"Al1": 1.06, "Cl2": -0.81, "F3": -0.97}, "work_function_eV": {"clean": 4.22, "with_it": 5.02}, "largest_move_of_a_slab_atom_Å": 0.17, "poses_and_their_eV_above_it_on_the_structures_mesh": [["Al to 4 Al; F to 1 Al", 0.0], ["Al to 2 Al; Cl to 1 Al", 0.09], ["Al to 4 Al; Cl to 1 Al; F to 1 Al", 0.19]], "structure_Å": "Al1 0.00 0.00 1.99; Cl2 0.04 -0.30 4.09; F3 -0.37 1.84 1.80; Al(s) 0.36 -1.79 0.01; Al(s) -0.43 2.15 0.00; Al(s) 1.98 0.46 0.08; Al(s) -1.99 -0.33 0.07"}, "run_times": ["a search for a fragment's poses with the learned potential PET-MAD (87 atoms): 291 s on 16 vCPUs (AMD EPYC).", "relaxations with a learned potential, and not DFT (87 atoms): 22 s on one shared H100.", "rev-vdW-DF2 relaxation of a slab, 6 runs (84 to 87 atoms): 53 to 254 s each on 16 vCPUs (AMD EPYC, Intel Xeon).", "rev-vdW-DF2 single point on a slab, with a search for lower electronic states, 4 runs (84 to 87 atoms): 25 to 516 s each on 16 vCPUs (AMD EPYC, Intel Xeon).", "r²SCAN+rVV10 single point on a slab, with a search for lower electronic states, 2 runs (84 to 87 atoms): 214 to 223 s each on 16 vCPUs (Intel Xeon).", "optB88-vdW single point on a slab, with a search for lower electronic states, 2 runs (84 to 87 atoms): 37 to 39 s each on 16 vCPUs (AMD EPYC).", "RPBE single point on a slab, with a search for lower electronic states, 2 runs (84 to 87 atoms): 58 to 73 s each on 16 vCPUs (Intel Xeon).", "rev-vdW-DF2 force constants of an adsorbate by finite differences in the DFT code (87 atoms): 152 s on 16 vCPUs (AMD EPYC)."]}